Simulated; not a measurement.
{"film": "amorphous Ga₂O₃", "defect": "an oxygen vacancy", "method": "Plane-wave PAW DFT in our DFT code, at the one k-point (¼, ¼, ¼) and at the film's own fixed lattice. r²SCAN found the structures, with the middle of a smooth cutoff at 330 eV in the searches and then at 540 eV. HSE06, DD-PBE0 and HISS are single points at those structures, at 510 eV. DD-PBE0 has 1/ε∞ = 0.307 of exact exchange, by the film's calculated ε∞, and HISS is a double range-separated hybrid. An even number of electrons was relaxed without spin, and then tested for a lower magnetic state in r²SCAN, but in the hybrids only at saddles with a narrow gap. \"HSE06, relaxed\" is no single point, but has each structure converged again in HSE06. At each charge DFT relaxed starting structures about the site, and for a full shell that stayed there a learned potential proposed more. The lowest form at the site was taken, which needn't be the lowest in the cell. Where hops were searched, it then settled, step by step, into any lower minimum that it reaches with its electrons kept, either over less than 0.2 eV or, if that minimum is no hop away, by a way no higher than its lowest hop. Values are for the settled form unless they say otherwise. A vacancy lies at that O site of the perfect film which is left over when all O are matched to those by the least movement, so it can move while trapped electrons stay on some of the same metals. An ionised one often settles at another site, and its main level then includes that move. Annealing, which wasn't done, would let an ionised one find lower sites and the glass close up further about it, and so raise its levels. A formation energy has the Fermi level at the conduction edge, counts O from ½O₂ and H from ½H₂ at rest, and has Kumagai and Oba's correction for a charge's images. A level (q/q′) is the Fermi level at which those charges tie. Levels are counted from the same method's conduction edge in the perfect cell, with its atoms at rest, so a negative one is in the gap and a positive one in the band. A hop moves an O or H by over 1.5 Å to another site, or changes what an H is bonded to. It keeps any trapped electrons at every minimum and saddle on its way, and in r²SCAN has a barrier back of at least 0.15 eV. Its barrier is r²SCAN's highest saddle over the start, with no zero-point energy or correction for images. Where it has several, those within 0.1 eV of that one were tested too, and some lower ones, as where its prefactor is large. Its rate adds the waiting time over any of them that lengthens the wait by a quarter or more in some method. An untested one may still be the slowest. A rate is along that one way, and counts no time in any minimum but the start. A hop's end may fall further. A single hop may be undone, so these aren't the activation energies of diffusion. Rates are from harmonic transition-state theory with quantum modes and no thermal expansion, times Skodje and Truhlar's tunnelling factor for a parabolic barrier. A prefactor is one saddle's rate divided by exp(−barrier/kT), so it includes the zero-point energy, which the barrier leaves out. Every method's rate has r²SCAN's prefactor, in which any other mode within 15 cm⁻¹ of zero counts as 15. A site that has no such form, as one that traps nothing, has no value. A hop is a site's lowest of its sort in r²SCAN, even where the defect would sooner ionise. A site has no value where none of that sort was converged, and may have none where its search suggests a lower one, so those that have one needn't be typical. Nor has it one in a method in which the hop is shallow, with a filled level at its start or a counted saddle over the conduction edge or within 0.3 eV of it. Two sites of a cell that give the same values, as where they lead to one form, count once. Each quantity is over the sites that have it in all the methods shown, and a method that lacks over a fifth of its sites isn't shown. Sites are grouped by the metals about the vacant site, the hydroxyl's O or the hydride, and for a level about the O that was taken out.", "film's_making": "The film is modelled by 8 cubic, periodic and stoichiometric cells of 180 atoms, with no surface and no hydrogen of their own. A learned potential cooled each from a melt, at 10 K/ps from 1,900 to 700 K, at no pressure. r²SCAN relaxed the cells to zero pressure, though a cube keeps a shear stress of about 1 GPa, and aged them: it put a vacancy (neutral, and +2) or a proton at each O, or a hydride beside each metal atom, relaxed, undid that and relaxed again, and kept any form that was over 0.04 eV lower with no O–O or metal–metal bond. A wider search can still find lower ones. A sputtered or ALD film isn't made so, and its structure may differ.", "known_errors": {"levels": "At 34 sites r²SCAN's search was repeated with twice the effort and another seed. Of their 60 forms, 49 kept their energy within 0.05 eV. Seven came out lower, by up to 0.4 eV (about 30% of r²SCAN's gap), and four higher, by up to 0.75. Forms in five compositions were relaxed again in cells eight times as large, in r²SCAN at the lower cutoff and with no new search. Some bare vacancies then gave their electrons to the band, and fell by 0.4 to 1.5 eV (30% of r²SCAN's gap or more), so the small cell can hold forms that a film wouldn't. They were all three neutral ones whose filled level lay within 0.3 eV of the conduction edge, three of 13 from there to 0.7, and seven of nine at +1 within 0.6, but none of 13 deeper forms. With electrons kept at the defect, 39 levels moved by 0.05 eV (root mean square; 4% of that gap), and 81 formation energies by 0.06, but 20 others, in which more than five atoms move over 0.5 Å, by 0.18 (15%). At the same structures, 16 r²SCAN levels differed in VASP by 0.04 eV, and 40 formation energies by 0.07 (root mean squares; 3 and 5% of the gap). From each method's conduction edge, 29 levels lay on average 0.57 eV higher in r²SCAN than in the RPA with G₀W₀'s edge, and 0.40 higher in HSE06 (19 and 14% of G₀W₀'s gap). DD-PBE0's and HISS's differed from the RPA's by 2 and 5% of it (root mean squares), though their gaps are 17% wider. Where the ionised vacancy barely stays at its site, how far it settles depends on the search. ", "hops": "At 34 sites r²SCAN's search was repeated with twice the effort and another seed. Of their 50 lowest barriers, 37 stayed within 0.05 eV. The rest moved by a median of 24%, and three several-fold, mostly as the defect began in another form. At the full cutoff and with opposite finite differences, 12 hops' r²SCAN prefactors moved by 0.08 of a decade (root mean square; 20%), but the harmonic approximation itself wasn't tested. Converged again in cells eight times as large, in r²SCAN at the lower cutoff, 61 barriers moved by 0.10 eV (root mean square; 12% of their mean), and most where the defect rearranges the film widely. Nine more had saddles whose filled level lay over r²SCAN's conduction edge or within 0.3 eV of it, and at least four of those ionised. Even with their electrons kept at the defect, the nine fell by 25% on average (17% in HSE06 at those structures), and two by over 75%. At the same structures, 31 r²SCAN barriers differed in VASP by 0.05 eV (root mean square; 6%). Against the RPA at the same structures, 36 barriers of defects with H were on average 12% lower in r²SCAN, and 7 to 8% in HSE06 and DD-PBE0, while HISS's scattered by 12%. For 24 of bare vacancies, the root mean square difference was 5% in HSE06 and DD-PBE0, 10% in r²SCAN and 14% in HISS. "}, "lab_check": {"levels": "We found no measured thermodynamic level or formation energy of this defect in an amorphous film, so those and their trends with composition are unchecked. In crystalline ZnO, each method makes the vacancy deep, with no stable +1 charge, as is observed. Its filled level's depth there was 32% (1.0 eV) less than its absorption peak's energy in HSE06, which misses our bar of 0.8 eV, and 9 to 11% less in DD-PBE0 and HISS. With no bar set, 53 neutral vacancies' filled levels in amorphous InGaZnO₄ were compared with the mean optical depths of states in two sorts of transistor, which were put down to vacancies only by comparison with DFT. On average HSE06's were 17 and 31% too shallow, DD-PBE0's 36 and 13% too deep, and HISS's within 15%. HSE06's gap of amorphous InGaZnO₄ is 21% under measured ones, and DD-PBE0's and HISS's are 8 to 9% over.", "hops": "We found no measured barrier or rate that is known to be this defect's, so these values are unchecked. Models of films' anneals and transistors' drift that were built on like calculations have missed their tests against measurements."}, "density_g/cm³": 5.26, "sites": "32 in 8 cells, each chosen at random, apart from its cell's others", "of_which_are_in_a_lower_form_of_their_cell,_to_which_the_defect_led,_and_needn't_be_typical": 3, "mean_gap_eV": {"r²SCAN": 2.4, "HSE06": 3.56, "DD-PBE0": 4.86, "HISS": 4.61, "HSE06, relaxed": 3.59}, "sites_that_trap_no_further_electrons_in_r²SCAN,_which_alone_searched_them": 0, "other_sites_by_their_stable_charge_at_the_conduction_edge,_before_any_hop": {"r²SCAN": {"0": 22, "+2": 10}, "HSE06": {"0": 29, "+2": 3}, "DD-PBE0": {"0": 32}, "HISS": {"0": 32}, "HSE06, relaxed": {"0": 28, "+2": 3}}, "sites_whose_lowest_way_out_found_in_r²SCAN_is_to_ionise,_by_charge": {"0": 23}, "the level (+2/0) from the conduction edge, in eV": {"sites": 31, "mean": {"r²SCAN": -0.23, "HSE06": -0.49, "DD-PBE0": -1.01, "HISS": -0.85, "HSE06, relaxed": -0.51}, "standard_deviation": {"r²SCAN": 0.4, "HSE06": 0.4, "DD-PBE0": 0.4, "HISS": 0.42, "HSE06, relaxed": 0.4}, "least": {"r²SCAN": -1.14, "HSE06": -1.42, "DD-PBE0": -1.94, "HISS": -1.81, "HSE06, relaxed": -1.45}, "most": {"r²SCAN": 0.47, "HSE06": 0.24, "DD-PBE0": -0.27, "HISS": -0.04, "HSE06, relaxed": 0.22}, "HSE06's_mean_by_the_metals": {"Ga3": "-0.48 at 26 sites", "Ga4": "-0.36 at 3 sites"}}, "the level (+2/0) from the conduction edge once each charge has made the most downhill of its lowest few hops, if any, in eV": {"sites": 30, "mean": {"r²SCAN": -0.06, "HSE06": -0.31, "DD-PBE0": -0.83, "HISS": -0.66, "HSE06, relaxed": -0.34}, "standard_deviation": {"r²SCAN": 0.3, "HSE06": 0.32, "DD-PBE0": 0.34, "HISS": 0.39, "HSE06, relaxed": 0.32}, "least": {"r²SCAN": -0.56, "HSE06": -0.87, "DD-PBE0": -1.43, "HISS": -1.42, "HSE06, relaxed": -0.89}, "most": {"r²SCAN": 0.64, "HSE06": 0.42, "DD-PBE0": -0.09, "HISS": 0.12, "HSE06, relaxed": 0.4}, "HSE06's_mean_by_the_metals": {"Ga3": "-0.26 at 25 sites", "Ga4": "-0.38 at 3 sites"}}, "the level (+2/0) from the conduction edge with both charges at the chosen site, before any settling elsewhere, in eV": {"sites": 30, "mean": {"r²SCAN": -0.5, "HSE06": -0.75, "DD-PBE0": -1.27, "HISS": -1.11, "HSE06, relaxed": -0.78}, "standard_deviation": {"r²SCAN": 0.35, "HSE06": 0.35, "DD-PBE0": 0.36, "HISS": 0.37, "HSE06, relaxed": 0.35}, "least": {"r²SCAN": -1.3, "HSE06": -1.56, "DD-PBE0": -2.08, "HISS": -1.94, "HSE06, relaxed": -1.57}, "most": {"r²SCAN": 0.09, "HSE06": -0.17, "DD-PBE0": -0.69, "HISS": -0.5, "HSE06, relaxed": -0.2}, "HSE06's_mean_by_the_metals": {"Ga3": "-0.78 at 25 sites", "Ga4": "-0.48 at 3 sites"}}, "the formation energy at charge +2, in eV": {"sites": 31, "mean": {"r²SCAN": 4.57, "HSE06": 4.89, "DD-PBE0": 6.03, "HISS": 5.98, "HSE06, relaxed": 4.94}, "standard_deviation": {"r²SCAN": 0.71, "HSE06": 0.71, "DD-PBE0": 0.71, "HISS": 0.73, "HSE06, relaxed": 0.72}, "least": {"r²SCAN": 3.48, "HSE06": 3.81, "DD-PBE0": 4.88, "HISS": 4.74, "HSE06, relaxed": 3.85}, "most": {"r²SCAN": 6.82, "HSE06": 7.11, "DD-PBE0": 8.22, "HISS": 8.17, "HSE06, relaxed": 7.15}, "HSE06's_mean_by_the_metals": {"Ga3": "4.92 at 25 sites", "Ga4": "4.68 at 4 sites"}}, "the formation energy at charge 0, in eV": {"sites": 32, "mean": {"r²SCAN": 4.11, "HSE06": 3.92, "DD-PBE0": 4.03, "HISS": 4.3, "HSE06, relaxed": 3.92}, "standard_deviation": {"r²SCAN": 0.37, "HSE06": 0.36, "DD-PBE0": 0.37, "HISS": 0.38, "HSE06, relaxed": 0.36}, "least": {"r²SCAN": 3.41, "HSE06": 3.21, "DD-PBE0": 3.32, "HISS": 3.5, "HSE06, relaxed": 3.21}, "most": {"r²SCAN": 4.59, "HSE06": 4.41, "DD-PBE0": 4.53, "HISS": 4.85, "HSE06, relaxed": 4.4}, "HSE06's_mean_by_the_metals": {"Ga3": "3.98 at 26 sites", "Ga4": "3.84 at 4 sites"}}, "the trapped electrons' Kohn–Sham level, where it's the highest filled one, at charge 0, from the conduction edge, in eV": {"sites": 29, "mean": {"r²SCAN": -1.72, "HSE06": -2.47, "DD-PBE0": -3.61, "HISS": -3.14, "HSE06, relaxed": -2.49}, "standard_deviation": {"r²SCAN": 0.32, "HSE06": 0.37, "DD-PBE0": 0.39, "HISS": 0.42, "HSE06, relaxed": 0.36}, "least": {"r²SCAN": -2.25, "HSE06": -3.06, "DD-PBE0": -4.23, "HISS": -3.8, "HSE06, relaxed": -3.06}, "most": {"r²SCAN": -1.13, "HSE06": -1.79, "DD-PBE0": -2.9, "HISS": -2.37, "HSE06, relaxed": -1.84}, "HSE06's_mean_by_the_metals": {"Ga3": "-2.51 at 24 sites", "Ga4": "-2.08 at 4 sites"}, "note": "It leaves out any site whose level is buried in the valence band in one of these methods, and so may be too shallow."}, "the barrier of the lowest hop found at charge +2 (the vacancy moves), in eV": {"sites": 31, "mean": {"r²SCAN": 0.56, "HSE06": 0.56, "DD-PBE0": 0.57, "HISS": 0.56, "HSE06, relaxed": 0.56}, "standard_deviation": {"r²SCAN": 0.24, "HSE06": 0.25, "DD-PBE0": 0.26, "HISS": 0.28, "HSE06, relaxed": 0.25}, "least": {"r²SCAN": 0.25, "HSE06": 0.23, "DD-PBE0": 0.22, "HISS": 0.18, "HSE06, relaxed": 0.23}, "most": {"r²SCAN": 1.38, "HSE06": 1.48, "DD-PBE0": 1.59, "HISS": 1.65, "HSE06, relaxed": 1.48}, "HSE06's_mean_by_the_metals": {"Ga3": "0.58 at 25 sites", "Ga4": "0.44 at 4 sites"}}, "log10 of the rate per second of the lowest hop found at charge +2 (the vacancy moves), at 100 °C": {"sites": 29, "mean": {"r²SCAN": 5.0, "HSE06": 5.0, "DD-PBE0": 4.9, "HISS": 5.0, "HSE06, relaxed": 5.0}, "standard_deviation": {"r²SCAN": 3.5, "HSE06": 3.4, "DD-PBE0": 3.5, "HISS": 3.7, "HSE06, relaxed": 3.5}}, "log10 of the rate per second of the lowest hop found at charge +2 (the vacancy moves), at 250 °C": {"sites": 29, "mean": {"r²SCAN": 7.2, "HSE06": 7.2, "DD-PBE0": 7.2, "HISS": 7.2, "HSE06, relaxed": 7.2}, "standard_deviation": {"r²SCAN": 2.5, "HSE06": 2.5, "DD-PBE0": 2.5, "HISS": 2.7, "HSE06, relaxed": 2.6}}, "log10 of the rate per second of the lowest hop found at charge +2 (the vacancy moves), at 400 °C": {"sites": 29, "mean": {"r²SCAN": 8.4, "HSE06": 8.4, "DD-PBE0": 8.4, "HISS": 8.4, "HSE06, relaxed": 8.4}, "standard_deviation": {"r²SCAN": 2.0, "HSE06": 2.0, "DD-PBE0": 2.0, "HISS": 2.1, "HSE06, relaxed": 2.0}}, "the barrier of the lowest hop found at charge 0 (the vacancy moves), in eV": {"sites": 21, "mean": {"DD-PBE0": 2.05, "HISS": 2.26, "HSE06, relaxed": 1.9}, "standard_deviation": {"DD-PBE0": 0.69, "HISS": 0.78, "HSE06, relaxed": 0.64}, "least": {"DD-PBE0": 0.24, "HISS": 0.21, "HSE06, relaxed": 0.26}, "most": {"DD-PBE0": 3.15, "HISS": 3.36, "HSE06, relaxed": 2.99}, "note": "In r²SCAN the defect would probably ionise first at 15 of them, and the hop is shallow at 11 of them, where a larger cell would probably lower its barrier."}, "log10 of the rate per second of the lowest hop found at charge 0 (the vacancy moves), at 100 °C": {"sites": 21, "mean": {"DD-PBE0": -13.6, "HISS": -16.5, "HSE06, relaxed": -11.5}, "standard_deviation": {"DD-PBE0": 8.7, "HISS": 9.8, "HSE06, relaxed": 8.0}}, "log10 of the rate per second of the lowest hop found at charge 0 (the vacancy moves), at 250 °C": {"sites": 21, "mean": {"DD-PBE0": -5.8, "HISS": -7.9, "HSE06, relaxed": -4.3}, "standard_deviation": {"DD-PBE0": 6.1, "HISS": 6.9, "HSE06, relaxed": 5.6}}, "log10 of the rate per second of the lowest hop found at charge 0 (the vacancy moves), at 400 °C": {"sites": 21, "mean": {"DD-PBE0": -1.4, "HISS": -3.0, "HSE06, relaxed": -0.3}, "standard_deviation": {"DD-PBE0": 4.6, "HISS": 5.2, "HSE06, relaxed": 4.3}}}